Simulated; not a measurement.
{"formula": "HgCd2O3", "space_group": "R-3m", "property": "point defect", "of": {"defect": "Mn on Cd's site"}, "method": {"name": "HSE06 supercell at one k-point, with the atoms held where r²SCAN left them after a search in PBEsol, and corrected for its size", "program": "VASP 6.6.1, with our DFT code for the band gap and the permittivities, and pydefect 0.10.1 for the correction", "known_error": "Twelve levels of V to Ni in five semiconductors, none an oxide or halide, lay 0.2 eV too near the valence band on average and up to 0.75."}, "notes": ["Charges from +3 to +1 were calculated, in a supercell of 54 atoms whose images lie 10.3 Å apart. There, at one mean-value k-point, away from Γ, VASP relaxed 16 defect structures with PBEsol, and then, with r²SCAN, the best at each charge that the defect held. A relaxation stops, often at its first step in the second functional, once it is predicted to gain under 4 meV more in the first or 8 meV in the second, and that gain is counted. One that runs out of steps may have up to 50 meV left. The size correction (after Kumagai and Oba) uses a static permittivity of 11.8 to 12.6 by axis.", "Where Mn has a partly filled d or f shell, its levels are less sure, since its structures and spins come from semilocal functionals, and a hybrid too can misplace such a shell.", "Only the nearest neighbours are listed, so longer bonds may be left out.", "The remaining notes are on the crystal's structure and ground state.", "The gap of an oxide of Zn, Cd, In or tetravalent Sn in r²SCAN is often half the real one."], "caution": "Some of these results are doubtful; see the notes after them.", "values": {"host_band_gap_eV": 1.31, "stable_charges": null, "transition_levels": [{"charges": "+2/+1", "above_valence_band_eV": null, "below_conduction_band_eV": null}, {"charges": "+1/0", "above_valence_band_eV": null, "below_conduction_band_eV": null}]}, "structure": {"cell": {"a": 3.42, "c": 26.827}, "sites": [["Hg", "3a", 0, 0, 0], ["Cd", "6c", 0, 0, 0.2161], ["O", "3b", 0, 0, 0.5], ["O", "6c", 0, 0, 0.0736]], "relaxed_in": "r²SCAN", "starting_structure": "a calculated one from the Alexandria database"}, "ground_state": {"method": "r²SCAN", "program": "our DFT code", "energy_above_hull_meV_per_atom": 7, "magnetic_order": "none"}, "notes_on_the_results": {"notes": ["VASP then ran HSE06 on two of the defect's structures and on the perfect cell, with the atoms held. Those are the states that were stable in r²SCAN or might become so, with any other spin that lay lowest in PBEsol but that neither of the two could hold, and the hybrid hasn't tested any other charge. The valence-band top is the perfect cell's highest level, moved by r²SCAN's step from its k-point to the true top, and the gap of 1.3 eV is HSE06's by our DFT code. These values leave out spin–orbit coupling, which widens the ground state's gap by 0.03 eV.", "As the Fermi level rises through the gap, the defect's charge seems to go from +2 to +1, then 0. (+2/+1) isn't settled: at a charge of +1, a further electron may well be held like the one before it, but this method can't show by how much. (+1/0) isn't settled: at a charge of +1, a further electron may well be held like the one before it, but this method can't show by how much. It isn't known whether the defect can turn negative.", "Counting from the valence-band top, the study from r²SCAN's energies, in the same gap, has (+2/+1) not settled; (+1/0) not settled. Not all of that study's levels are settled.", "At a charge of +2, with three unpaired electrons and 91% of the atoms' spin on one Mn, it has 6 O at 1.91 to 2.00 Å, where Cd had 6 O at 2.30 to 2.38 Å.", "In HSE06 some of the charge is in a band at a charge of +1, so that state is left out.", "These further numbers aren't settled. A state at a charge of +1 isn't counted, since some of the charge is in a band. If it is counted, then by HSE06's own states, at +2 and +1, (+2/+1) lies 0.33 eV inside the conduction band. The energy of so spread an electron depends on the cell. At its one k-point, the perfect crystal's lowest empty level lies 0.91 eV above the conduction-band bottom, and the electron gains up to 0.16 eV by exchange with itself."]}, "run_times": {"this_property": ["Our DFT code, r²SCAN single point (6 atoms, 98 k-points): 15 s on 4 vCPUs (Intel Xeon).", "Our DFT code, HSE06 single point with band energies, 2 runs (6 atoms, 169 k-points): 24 s (bands at 1 k-point) and 40 s (bands at 3 k-points) on 16 vCPUs (AMD EPYC).", "Our DFT code, r²SCAN single point with band energies (6 atoms, 432 k-points, bands at 4 k-points): 6 s on 4 vCPUs (AMD EPYC).", "Our DFT code, r²SCAN DFPT Γ-point phonons, permittivity and Born charges with their ground state (6 atoms, 512 k-points, 1,352-point k-mesh for the density and further k-points of its own for the field's response): 15 min on 4 vCPUs (Intel Xeon Platinum 8488C).", "pydefect, finite-size charge corrections, 22 runs: 2 to 3 s each on 4 vCPUs, summing to 48 s.", "Its runs, timed or not, include those on the perfect crystal, and the semilocal search for the defect's structures."]}}